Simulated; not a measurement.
{"material": "amorphous Si₀.₉Al₀.₁O₀.₇₈N₀.₇₈ on 4H-SiC", "family": "amorphous insulators on GaN and silicon carbide", "design": {"channel": "4H-SiC", "host": "Si", "guest": "Al", "share": 0.1, "nitrogen": 0.5}, "what": "one cell of amorphous Si₀.₉Al₀.₁O₀.₇₈N₀.₇₈", "formula": "Al5N39O39Si45", "method": "Quenched from the melt with the learned potential PET-MAD, which also gave the vibrations, and relaxed with its cell in r²SCAN (our DFT code). The gap with vibrations is from one snapshot, so its difference from the gap at rest is noisy. A gap is at Γ. It passes over one filled level for every 20 anions, and up to as many empty ones that are spread over fewer than ten atoms. The optical permittivity is from r²SCAN in VASP.", "check_against_measurements": {"summary": "Barriers for holes were compared with 18 photoemission values from three groups, mostly of simple oxides on GaN. A change of insulator within one group's values was 0.63 eV off, against 1.03 eV for predicting no change, but among the metal oxides alone it was hardly better than predicting no change. Barriers for electrons failed the same check (1.6 eV off, no better than no change), and oxynitrides, the interface's own dipole and the other properties are unchecked.", "properties": {"barrier for holes": {"bar": "missed, with an error in a change of 0.63 eV, where 0.5 was allowed and predicting no change gives 1.03", "least_change_taken_as_resolved": "0.65 eV"}}, "failed": {"barrier for electrons": "an error in a change of 1.63 eV, against a bar of 0.50 and 1.60 for predicting no change"}}, "known_limit": "Against 12 measured cases on GaN and SiC, ten of this method's conduction edges were within about 0.8 eV, as often high as low. MgO's was about 3 eV too low, and that of an oxide of Al and Ti 1.5 eV too high. So a change in the barrier for electrons between insulators was no better than predicting none.", "caveats": ["By our own rule, a cell is partly crystallised if its cations' strongest Bragg peak is over half a perfect crystal's. Glassy ones have 0.15 to 0.4 of it, and some lie between.", "The hybrid's gaps of these glasses can miss those of real films by about 2 eV either way. Silica's is 9.9 eV against a measured 8.9 (Afanas'ev and Stesmans, 2000), and MgO's barriers on GaN are 2.3 eV for holes and 0.1 for electrons, against a measured 1.2 and 2.8 (Supardan and colleagues, 2019)."], "quench_ps": 13.8, "partly_crystallised": false, "density_g_cm3": 2.605, "optical_permittivity_zz": 2.944, "gap_ev": {"r2scan": 4.387, "hse06": 5.32, "dielectric_dependent_pbe0": 6.896, "dielectric_dependent_pbe0_with_vibrations": 6.741}, "cations": {"Al": {"anions_around": 4.0, "median_bond_angstrom": 1.845}, "Si": {"anions_around": 3.978, "median_bond_angstrom": 1.699}}, "largest_force_left_ev_angstrom": 0.015, "structure_from_learned_potential": {"lattice_angstrom": [[11.804, 0.0, 0.0], [0.0, 11.804, 0.0], [0.0, 0.0, 11.804]], "sites_fractional": [["O", 0.4036, 0.9396, 0.2671], ["N", 0.752, 0.4326, 0.4071], ["Al", 0.9113, 0.0049, 0.4951], ["N", 0.028, 0.2435, 0.0038], ["O", 0.9555, 0.6058, 0.9035], ["Si", 0.302, 0.8427, 0.248], ["O", 0.491, 0.192, 0.6587], ["O", 0.2668, 0.736, 0.5959], ["O", 0.6558, 0.4222, 0.1397], ["Si", 0.6722, 0.0737, 0.3838], ["N", 0.2735, 0.5504, 0.0156], ["Si", 0.9054, 0.6574, 0.0206], ["O", 0.4841, 0.3161, 0.0812], ["Si", 0.2692, 0.5088, 0.8781], ["O", 0.9156, 0.7936, 0.0259], ["Al", 0.1299, 0.0076, 0.1141], ["O", 0.6999, 0.12, 0.7254], ["Si", 0.4011, 0.1155, 0.7424], ["Si", 0.9151, 0.7473, 0.4508], ["O", 0.2829, 0.1776, 0.7014], ["Si", 0.3889, 0.3018, 0.3741], ["Al", 0.2193, 0.6594, 0.1042], ["Si", 0.9067, 0.9194, 0.0792], ["Si", 0.1101, 0.4242, 0.704], ["O", 0.2273, 0.8653, 0.7982], ["N", 0.8929, 0.8574, 0.5369], ["Si", 0.1493, 0.28, 0.9265], ["N", 0.8365, 0.6928, 0.7188], ["N", 0.0838, 0.372, 0.1884], ["Si", 0.9795, 0.4713, 0.1799], ["Si", 0.4595, 0.7841, 0.0521], ["N", 0.2637, 0.3873, 0.3783], ["O", 0.916, 0.2098, 0.2179], ["N", 0.021, 0.7537, 0.3507], ["N", 0.5707, 0.8524, 0.1132], ["N", 0.4178, 0.4828, 0.8861], ["O", 0.949, 0.9213, 0.2134], ["O", 0.8483, 0.3502, 0.6077], ["Si", 0.3028, 0.6068, 0.6418], ["Si", 0.8257, 0.0724, 0.7285], ["Si", 0.5026, 0.5268, 0.7779], ["Si", 0.9376, 0.2494, 0.5767], ["N", 0.2179, 0.4748, 0.621], ["Si", 0.8568, 0.1911, 0.3397], ["O", 0.6075, 0.9885, 0.9256], ["Si", 0.1457, 0.1754, 0.6976], ["Si", 0.958, 0.6336, 0.7689], ["N", 0.1693, 0.3975, 0.8414], ["N", 0.6376, 0.0006, 0.5091], ["N", 0.8326, 0.642, 0.4632], ["N", 0.3848, 0.1273, 0.1312], ["O", 0.2748, 0.9389, 0.5145], ["N", 0.0012, 0.6126, 0.1255], ["O", 0.8222, 0.9336, 0.7339], ["Si", 0.0522, 0.8884, 0.3013], ["Si", 0.6635, 0.8981, 0.0131], ["N", 0.5174, 0.3625, 0.3164], ["O", 0.5203, 0.4052, 0.7133], ["O", 0.4557, 0.5181, 0.1485], ["O", 0.6195, 0.8187, 0.3733], ["O", 0.0487, 0.7382, 0.7589], ["N", 0.2694, 0.24, 0.991], ["Si", 0.4204, 0.5503, 0.0171], ["N", 0.9983, 0.0107, 0.0186], ["Si", 0.7546, 0.5135, 0.1296], ["Si", 0.0391, 0.2376, 0.1534], ["Si", 0.7398, 0.4152, 0.5518], ["N", 0.387, 0.1647, 0.3626], ["Si", 0.701, 0.6463, 0.6855], ["O", 0.1858, 0.762, 0.9639], ["N", 0.4089, 0.0968, 0.8844], ["Al", 0.5626, 0.8925, 0.2596], ["O", 0.3031, 0.7781, 0.371], ["O", 0.8898, 0.1195, 0.8421], ["N", 0.7152, 0.2138, 0.3574], ["N", 0.5828, 0.0444, 0.2774], ["N", 0.6247, 0.3257, 0.5317], ["N", 0.6264, 0.6028, 0.8063], ["N", 0.0667, 0.2882, 0.6483], ["Si", 0.2931, 0.4503, 0.5021], ["N", 0.3422, 0.7601, 0.1372], ["Si", 0.4854, 0.9717, 0.8647], ["Si", 0.2686, 0.8781, 0.9317], ["Si", 0.9911, 0.1219, 0.9316], ["Si", 0.8104, 0.8225, 0.6528], ["O", 0.9446, 0.2397, 0.4361], ["N", 0.1825, 0.5803, 0.2455], ["O", 0.3028, 0.3615, 0.1825], ["Si", 0.5092, 0.3222, 0.6097], ["Si", 0.6442, 0.336, 0.3863], ["N", 0.8985, 0.1133, 0.6091], ["Si", 0.8259, 0.5474, 0.3606], ["O", 0.1224, 0.064, 0.6195], ["N", 0.233, 0.995, 0.0018], ["Si", 0.3575, 0.2684, 0.1017], ["O", 0.465, 0.8271, 0.5262], ["N", 0.7622, 0.6072, 0.0208], ["O", 0.8259, 0.0506, 0.3737], ["Si", 0.2048, 0.4332, 0.2509], ["Si", 0.6003, 0.8515, 0.5062], ["O", 0.7023, 0.5268, 0.6181], ["Si", 0.5265, 0.4056, 0.177], ["O", 0.6894, 0.7927, 0.9266], ["N", 0.4134, 0.8636, 0.9345], ["Si", 0.048, 0.6308, 0.273], ["O", 0.3537, 0.5706, 0.5048], ["O", 0.8647, 0.4277, 0.1212], ["Si", 0.1723, 0.7384, 0.8172], ["O", 0.434, 0.6062, 0.691], ["Si", 0.4402, 0.083, 0.2611], ["O", 0.1102, 0.1619, 0.8359], ["O", 0.3989, 0.3448, 0.5223], ["O", 0.7746, 0.9543, 0.0709], ["Si", 0.6489, 0.6613, 0.9394], ["N", 0.6732, 0.7792, 0.6148], ["N", 0.9643, 0.5195, 0.3181], ["Si", 0.3335, 0.8099, 0.5012], ["Al", 0.5928, 0.0651, 0.6437], ["N", 0.5147, 0.6599, 0.9994], ["N", 0.1695, 0.8951, 0.2212], ["O", 0.1239, 0.1371, 0.1862], ["Si", 0.3248, 0.1021, 0.9995], ["O", 0.7598, 0.5882, 0.2446], ["N", 0.053, 0.9795, 0.4189], ["N", 0.4776, 0.9916, 0.7196], ["N", 0.2396, 0.6178, 0.7848], ["O", 0.0055, 0.5163, 0.7096], ["Si", 0.1556, 0.9945, 0.51]]}, "structure_after_r2scan": {"lattice_angstrom": [[11.834, -0.02, -0.18], [-0.02, 11.811, 0.2], [-0.18, 0.2, 11.723]], "sites_fractional": [["O", 0.4056, 0.9398, 0.2654], ["N", 0.7515, 0.4347, 0.4111], ["Al", 0.9149, 0.0024, 0.4933], ["N", 0.0277, 0.2427, 0.9992], ["O", 0.956, 0.6, 0.9073], ["Si", 0.3039, 0.8427, 0.2468], ["O", 0.4921, 0.1944, 0.6603], ["O", 0.2649, 0.7386, 0.5927], ["O", 0.6499, 0.4321, 0.1494], ["Si", 0.6728, 0.075, 0.3841], ["N", 0.2729, 0.5503, 0.0134], ["Si", 0.9044, 0.6566, 0.0196], ["O", 0.4806, 0.322, 0.0862], ["Si", 0.2682, 0.5092, 0.8762], ["O", 0.9167, 0.7931, 0.0183], ["Al", 0.1325, 0.0094, 0.1128], ["O", 0.7014, 0.1159, 0.719], ["Si", 0.4009, 0.1195, 0.7416], ["Si", 0.9217, 0.7431, 0.4545], ["O", 0.2835, 0.1855, 0.7015], ["Si", 0.3884, 0.3005, 0.3779], ["Al", 0.2262, 0.6579, 0.1035], ["Si", 0.9091, 0.916, 0.075], ["Si", 0.1078, 0.4258, 0.6995], ["O", 0.2238, 0.8682, 0.796], ["N", 0.8959, 0.8533, 0.5364], ["Si", 0.1478, 0.2799, 0.9231], ["N", 0.8363, 0.6901, 0.723], ["N", 0.0797, 0.3704, 0.1879], ["Si", 0.975, 0.4689, 0.1858], ["Si", 0.461, 0.7833, 0.0535], ["N", 0.2622, 0.3833, 0.3791], ["O", 0.9145, 0.2069, 0.2151], ["N", 0.0262, 0.7493, 0.3544], ["N", 0.5735, 0.8521, 0.1132], ["N", 0.4164, 0.4834, 0.8877], ["O", 0.9482, 0.9136, 0.2117], ["O", 0.8499, 0.3464, 0.6112], ["Si", 0.299, 0.6072, 0.6371], ["Si", 0.827, 0.0689, 0.723], ["Si", 0.5009, 0.5255, 0.779], ["Si", 0.9372, 0.2488, 0.574], ["N", 0.2145, 0.477, 0.6165], ["Si", 0.8542, 0.1928, 0.3368], ["O", 0.6058, 0.9904, 0.9233], ["Si", 0.147, 0.1781, 0.6942], ["Si", 0.959, 0.6303, 0.7717], ["N", 0.1686, 0.399, 0.8382], ["N", 0.6362, 0.0009, 0.5095], ["N", 0.8435, 0.6349, 0.4711], ["N", 0.3841, 0.1293, 0.133], ["O", 0.278, 0.9428, 0.5099], ["N", 0.9933, 0.6105, 0.1305], ["O", 0.8259, 0.93, 0.7313], ["Si", 0.0546, 0.8852, 0.3011], ["Si", 0.6637, 0.8978, 0.0113], ["N", 0.5148, 0.3636, 0.3226], ["O", 0.5219, 0.4044, 0.7188], ["O", 0.4486, 0.5205, 0.1531], ["O", 0.619, 0.8201, 0.3749], ["O", 0.0473, 0.737, 0.7599], ["N", 0.2697, 0.2402, 0.9877], ["Si", 0.4191, 0.5504, 0.017], ["N", 0.001, 0.0087, 0.0163], ["Si", 0.7528, 0.518, 0.1357], ["Si", 0.0366, 0.2363, 0.1513], ["Si", 0.7414, 0.4161, 0.5566], ["N", 0.391, 0.1633, 0.3663], ["Si", 0.7013, 0.6441, 0.6883], ["O", 0.1876, 0.76, 0.9631], ["N", 0.4081, 0.0968, 0.8844], ["Al", 0.5636, 0.8955, 0.2574], ["O", 0.3047, 0.7781, 0.3716], ["O", 0.8893, 0.1193, 0.8371], ["N", 0.714, 0.2166, 0.3585], ["N", 0.5836, 0.047, 0.2754], ["N", 0.6263, 0.3269, 0.537], ["N", 0.6238, 0.6025, 0.8077], ["N", 0.0663, 0.2904, 0.6441], ["Si", 0.2913, 0.4512, 0.5005], ["N", 0.345, 0.7609, 0.1389], ["Si", 0.4822, 0.9718, 0.8641], ["Si", 0.267, 0.8795, 0.9314], ["Si", 0.9913, 0.1217, 0.928], ["Si", 0.8127, 0.8196, 0.6522], ["O", 0.9427, 0.2438, 0.4326], ["N", 0.1825, 0.5779, 0.2424], ["O", 0.298, 0.3572, 0.183], ["Si", 0.5123, 0.3255, 0.6137], ["Si", 0.6448, 0.3373, 0.3908], ["N", 0.9018, 0.1103, 0.6055], ["Si", 0.8328, 0.5456, 0.3661], ["O", 0.1295, 0.0684, 0.6141], ["N", 0.2348, 0.9947, 0.0017], ["Si", 0.3554, 0.2697, 0.1018], ["O", 0.4658, 0.8287, 0.5285], ["N", 0.7614, 0.6084, 0.0211], ["O", 0.8241, 0.0516, 0.3725], ["Si", 0.2027, 0.4302, 0.2489], ["Si", 0.5997, 0.8527, 0.5062], ["O", 0.7048, 0.5243, 0.6245], ["Si", 0.522, 0.4095, 0.1831], ["O", 0.684, 0.7946, 0.9244], ["N", 0.4111, 0.8634, 0.9341], ["Si", 0.0497, 0.6277, 0.2749], ["O", 0.3482, 0.5732, 0.4994], ["O", 0.8572, 0.4257, 0.1319], ["Si", 0.1737, 0.7389, 0.8146], ["O", 0.4311, 0.603, 0.687], ["Si", 0.4415, 0.0841, 0.2639], ["O", 0.1104, 0.1617, 0.8332], ["O", 0.3999, 0.3477, 0.5254], ["O", 0.7777, 0.9521, 0.0659], ["Si", 0.6458, 0.6627, 0.9395], ["N", 0.6752, 0.7772, 0.614], ["N", 0.9693, 0.5145, 0.3251], ["Si", 0.3345, 0.8135, 0.5006], ["Al", 0.589, 0.0637, 0.6418], ["N", 0.5142, 0.6599, 0.001], ["N", 0.1703, 0.8944, 0.2211], ["O", 0.123, 0.1359, 0.1859], ["Si", 0.3263, 0.103, 0.9989], ["O", 0.7667, 0.593, 0.2483], ["N", 0.0535, 0.9785, 0.4159], ["N", 0.4721, 0.9948, 0.7185], ["N", 0.2398, 0.6199, 0.7806], ["O", 0.0045, 0.5175, 0.7084], ["Si", 0.1587, 0.9978, 0.5064]]}, "run_times": ["r²SCAN and HSE06 on the channel's crystal in our DFT code (8 atoms): 8 s on 16 vCPUs (Intel Xeon).", "melt, quench and vibrations of the glass with PET-MAD, 6 runs (128 atoms): 2,176 to 3,354 s each on 4 vCPUs (AMD EPYC).", "r²SCAN relaxation of the glass in our DFT code, 6 runs (128 atoms): 141 to 323 s each on 16 vCPUs (Intel Xeon).", "levels of the glass in our DFT code, once with HSE06 and twice with dielectric-dependent PBE0, 6 runs (128 atoms): 265 to 355 s each on 16 vCPUs (Intel Xeon).", "melt and quench of the insulator on the channel with PET-MAD, 10 runs (303 atoms): 710 to 3,395 s each on 16 vCPUs (AMD EPYC, Intel Xeon).", "r²SCAN relaxation of the stack in our DFT code, 10 runs (399 atoms): 198 to 511 s each on 16 vCPUs (Intel Xeon)."]}